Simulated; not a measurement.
{"formula": "Pt3P2", "space_group": "C2/c", "property": "optical response and colour of a metal", "method": {"name": "r²SCAN", "program": "dft", "known_error": "In our tests on 21 metals, its reflectance near 633 nm missed the measured one by 4 percentage points in the median, but by 19 to 28 in copper, TiN and AuAl₂, and in an earlier test by 38 in VN."}, "notes": ["The spectrum is that of independent particles, without local fields or spin–orbit coupling. The free electrons' damping isn't calculated, but taken as 0.1 eV. The transitions between bands are smeared by 0.1 eV, and their lifetimes, which would smooth peaks and dips, are left out.", "A reflectance is a flat surface's at normal incidence, and the colour is that of its mirror reflection in daylight. They and ε are means over polarisations. The film is free-standing and has that mean ε, and the sunlight is AM1.5G. The sphere is far smaller than the wavelength, and a value for a range is a mean over photon energy.", "The lowest plasmon is taken as the first energy at which ε₁ rises through zero with an ε₂ under 2, or under 5 if that zero is sharp. The strongest peak of energy loss can lie far higher. Over 8 eV ε₁ often grazes zero, so the plasmon can be many eV wide, and another zero could have counted. Its energy hasn't been tested against measurement."], "structure": {"cell": {"a": 11.488, "b": 5.901, "c": 5.203, "beta": 117.44}, "sites": [["Pt", "4e", 0, 0.0498, 0.25], ["Pt", "8f", 0.1245, 0.4038, 0.6639], ["P", "8f", 0.1537, 0.217, 0.1078]], "relaxed_in": "r²SCAN", "starting_structure": "a calculated one from the Alexandria database"}, "values": {"unscreened_plasma_energy_of_free_electrons_eV": 3.28, "least_unscreened_plasma_energy_over_polarisations_eV": 3.01, "polarisation_of_plasmon_and_onset": "in the direction in which the crystal conducts best", "lowest_plasmon_eV": 19.92, "interband_onset_eV": null, "reflectance_percent": {"450 nm": 52, "550 nm": 55, "633 nm": 54, "650 nm": 54}, "permittivity_at_633_nm": {"ε1": 2.9, "ε2": 23}, "interband_ε2": {"0.5 eV": 56, "0.75 eV": 54, "1 eV": 45, "1.25 eV": 36, "1.5 eV": 30, "2 eV": 22, "3 eV": 15, "5 eV": 9.4}, "colour_CIELAB": {"L*": 79, "a*": -2, "b*": 2, "C*": 3}, "sunlight_absorbed_by_an_opaque_piece_percent": 42, "daylight_through_a_10_nm_film_percent": 20, "width_of_hyperbolic_range_eV": 0.0, "absorption_of_a_small_sphere_in_water_um2_per_um3": {"400 to 700 nm": 13, "700 to 1350 nm": 4.4}, "mean_interband_ε2_from_800_to_2500_nm": 44}, "ground_state": {"method": "r²SCAN", "program": "dft", "energy_above_hull_meV_per_atom": 96, "magnetic_order": "none"}, "notes_on_the_results": {"notes": ["The free electrons' plasma energy is 3.28 eV (3.4 at 54° from c, 3.4 along b and 3.0 at 27° from a). The plasmon is given for light polarised in the direction in which the crystal conducts best. That polarisation's ε₁ first rises through zero at 0.45 eV, but with an ε₂ of 55 that is too damped to count as a plasmon. The lowest zero that is sharp, or has little loss, is the plasmon at 19.92 eV.", "Up to 8 eV, the mean ε₂ of the transitions between bands has a local peak of 59 at 0.6 eV. For light polarised in the direction in which the crystal conducts best, the ε₂ of the transitions between bands is already over 1 at 0.3 eV, the lowest energy that is looked at, so no onset is given. A clear window, in which it stays under 1 just above the plasmon, is looked for only where the plasmon lies under 5 eV.", "At 633 nm, by axis, ε is −0.37 + 24i at 23° from c, −0.26 + 25i along b and 9.4 + 18i at 50° from a. Depending on the polarisation, the reflectance runs from 47 to 58%, a contrast of 11 points.", "The absorption of a small sphere of it in water has no strong, clear peak between 0.5 and 5 eV, but rises to 52 μm² per μm³ by 5 eV. The sphere's plasmon needs ε₁ near −3.5 and a small ε₂.", "From 2.10 eV to 7.96 eV, ε₁ is negative for one polarisation and positive for another, and that is the widest of several such stretches. But to count as hyperbolic it has to be larger in size than ε₂ in both, and no such range is 0.05 eV wide. Within that stretch it comes nearest at 2.39 eV, where ε is −5.0 + 22i at 14° from c and 4.9 + 21i at 41° from a."]}, "run_times": {"this_property": ["r²SCAN single point with independent-particle optics (10 atoms, 432 k-points, 143 bands, k·p interpolation between the k-points): 99 s on 16 vCPUs (Intel Xeon)."]}}